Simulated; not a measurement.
{"series": "CH3C(CH2)CH2* + O* → CH3C(CH)CH2* + OH*, on the clean faces of conductors", "what_changes": "the face", "about": "These values are gathered from the members' own records, and the series may have further members that aren't given here. A pair of members is compared in the methods that have both. The methods disagree on it if two put it in opposite orders, each by more than any stated margin, and it's otherwise too close to tell if one is within that margin. Signs are counted likewise. A percentage is null where the mean size is within the margin. Agreement between methods doesn't show that they're right.", "quantities": [{"quantity": "the reaction's energy, in eV", "methods_and_checks": ["Plane-wave PAW DFT. rev-vdW-DF2 made the structures and vibrations, from starts that learned potentials proposed, and r²SCAN+rVV10, optB88-vdW and RPBE are single points on those structures. optB88-vdW is close kin to rev-vdW-DF2, so their agreement shows little, and RPBE has no dispersion, so it binds large fragments too weakly. A star marks what is adsorbed. Each fragment is alone in its cell on a clean face, where a film that grows is crowded and rough. Energies are electronic, with no zero-point energy unless they say so. Against 9 binding energies of H, O and small molecules on Ru, Rh and Ir, derived from measurements, the mean absolute error was 0.33 eV (29% of the mean size) in rev-vdW-DF2, 0.49 (43%) in r²SCAN+rVV10, 0.33 (29%) in optB88-vdW and 0.29 (25%) in RPBE. In rev-vdW-DF2, all of them were too strong. RPBE's error is mostly that of NH₃ and two alkanes, which it binds too weakly or not at all. In rev-vdW-DF2, 7 differences between them of over 0.2 eV (0.61 on average) were 25% off, and 100% had the right sign. So rev-vdW-DF2 missed our pass mark (0.2 eV and 25%, with differences under 50% off and 85% right in sign). Trends between faces are barely tested. No measured case had a halogen, a precursor or a large ligand, or was on Mo or a compound."], "members": [{"member": "Mo(110)", "rev-vdW-DF2": 0.75, "r²SCAN+rVV10": 0.76, "optB88-vdW": 0.75, "RPBE": 0.74}, {"member": "Mo(321)", "rev-vdW-DF2": 0.48, "r²SCAN+rVV10": 0.5, "optB88-vdW": 0.53, "RPBE": 0.45}, {"member": "W(110)", "rev-vdW-DF2": 0.8, "r²SCAN+rVV10": 0.84, "optB88-vdW": 0.79, "RPBE": 0.8}], "agreement": {"margin": 0.05, "all methods but RPBE": {"on_each_member's_sign": {"agree": 3, "disagree": 0}, "on_each_pair's_order": {"agree": 2, "disagree": 0, "too_close_to_tell": 1}}, "all methods": {"on_each_member's_sign": {"agree": 3, "disagree": 0}, "on_each_pair's_order": {"agree": 2, "disagree": 0, "too_close_to_tell": 1}}, "r²SCAN+rVV10 against rev-vdW-DF2": {"on_each_member's_sign": {"agree": 3, "disagree": 0}, "on_each_pair's_order": {"agree": 2, "disagree": 0, "too_close_to_tell": 1}, "mean_difference": 0.0233, "mean_absolute_difference_as_percent_of_the_mean_size": 3.4, "mean_absolute_difference_in_changes_between_members_as_percent_of_their_mean_size": 9.4}, "optB88-vdW against rev-vdW-DF2": {"on_each_member's_sign": {"agree": 3, "disagree": 0}, "on_each_pair's_order": {"agree": 2, "disagree": 0, "too_close_to_tell": 1}, "mean_difference": 0.0133, "mean_absolute_difference_as_percent_of_the_mean_size": 3.0, "mean_absolute_difference_in_changes_between_members_as_percent_of_their_mean_size": 18.8}, "RPBE against rev-vdW-DF2": {"on_each_member's_sign": {"agree": 3, "disagree": 0}, "on_each_pair's_order": {"agree": 2, "disagree": 0, "too_close_to_tell": 1}, "mean_difference": -0.0133, "mean_absolute_difference_as_percent_of_the_mean_size": 2.0, "mean_absolute_difference_in_changes_between_members_as_percent_of_their_mean_size": 9.4}}}, {"quantity": "the barrier, as the rise from the reactants to the highest of them, the top and the products, in eV", "methods_and_checks": ["Plane-wave PAW DFT. rev-vdW-DF2 made the structures and vibrations, from starts that learned potentials proposed, and r²SCAN+rVV10, optB88-vdW and RPBE are single points on those structures. optB88-vdW is close kin to rev-vdW-DF2, so their agreement shows little, and RPBE has no dispersion, so it binds large fragments too weakly. A star marks what is adsorbed. Each fragment is alone in its cell on a clean face, where a film that grows is crowded and rough. Energies are electronic, with no zero-point energy unless they say so. Against 15 barriers of small molecules on Ru, Rh, Ir and NiAl, derived from measurements (three are those of functionals that match molecular beams, one of them RPBE), the mean absolute error was 0.41 eV (46% of the mean size) in rev-vdW-DF2, 0.50 (55%) in r²SCAN+rVV10, 0.35 (39%) in optB88-vdW and 0.16 (18%) in RPBE. On average rev-vdW-DF2 put the 7 from the gas 0.56 eV (77%) too low, the 5 splittings on the surface 0.29 eV (31%) too low and the 3 recombinations 0.28 eV (22%) too high. In rev-vdW-DF2, 29 differences between them of over 0.2 eV (0.87 on average) were 58% off, and 86% had the right sign. So rev-vdW-DF2 missed our pass mark (0.2 eV and 25%, with differences under 50% off and 85% right in sign). RPBE met it. Trends between faces are barely tested. No measured case had a halogen, a precursor or a large ligand, or was on Mo or a silicide."], "members": [{"member": "Mo(110)", "rev-vdW-DF2": 1.37, "r²SCAN+rVV10": 1.42, "optB88-vdW": 1.43, "RPBE": 1.41}, {"member": "Mo(321)", "rev-vdW-DF2": 1.3, "r²SCAN+rVV10": 1.4, "optB88-vdW": 1.46, "RPBE": 1.68}, {"member": "W(110)", "rev-vdW-DF2": 1.39, "r²SCAN+rVV10": 1.49, "optB88-vdW": 1.45, "RPBE": 1.44}], "agreement": {"margin": 0.05, "all methods but RPBE": {"on_each_member's_sign": {"agree": 3, "disagree": 0}, "on_each_pair's_order": {"agree": 0, "disagree": 0, "too_close_to_tell": 3}}, "all methods": {"on_each_member's_sign": {"agree": 3, "disagree": 0}, "on_each_pair's_order": {"agree": 0, "disagree": 2, "too_close_to_tell": 1}}, "r²SCAN+rVV10 against rev-vdW-DF2": {"on_each_member's_sign": {"agree": 3, "disagree": 0}, "on_each_pair's_order": {"agree": 1, "disagree": 0, "too_close_to_tell": 2}, "mean_difference": 0.0833, "mean_absolute_difference_as_percent_of_the_mean_size": 6.2, "mean_absolute_difference_in_changes_between_members_as_percent_of_their_mean_size": 55.6}, "optB88-vdW against rev-vdW-DF2": {"on_each_member's_sign": {"agree": 3, "disagree": 0}, "on_each_pair's_order": {"agree": 0, "disagree": 0, "too_close_to_tell": 3}, "mean_difference": 0.0933, "mean_absolute_difference_as_percent_of_the_mean_size": 6.9, "mean_absolute_difference_in_changes_between_members_as_percent_of_their_mean_size": 111.1}, "RPBE against rev-vdW-DF2": {"on_each_member's_sign": {"agree": 3, "disagree": 0}, "on_each_pair's_order": {"agree": 0, "disagree": 2, "too_close_to_tell": 1}, "mean_difference": 0.157, "mean_absolute_difference_as_percent_of_the_mean_size": 11.6, "mean_absolute_difference_in_changes_between_members_as_percent_of_their_mean_size": 377.8}}}]}